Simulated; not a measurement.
{"formula": "MnSi", "space_group": "P2_13", "property": "electric field gradients and quadrupole couplings", "method": {"name": "r²SCAN", "program": "dft", "known_error": "In our tests on 74 crystals, none a known magnet or with a U, 83 quadrupole couplings lay typically 10% from the measured ones, but small ones can be far off, and in four salts with nearly degenerate d orbitals Fe's Mössbauer splittings were mostly 1.6 to 3 times too large."}, "notes": ["The gradients are for atoms at rest. Vzz is the tensor's principal value of largest size. A coupling is the size of eQVzz/h, for the isotope's tabulated quadrupole moment Q (Stone, IAEA, INDC(NDS)-0833, 2021).", "The gradients are those of the magnetic state, whose order, uneven filling of the orbitals or slight distortion can give a site a gradient or an asymmetry that the structure's symmetry forbids. Where it makes a site's atoms differ, the largest is given. An NQR line leaves out the hyperfine field of that order, which would split it.", "The remaining notes are on the crystal's structure and ground state.", "r²SCAN can give a metal moments that are too large, or that the real one lacks, and can choose the wrong order."], "caution": "Some of these results are doubtful; see the notes after them.", "structure": {"cell": {"a": 4.556}, "sites": [["Mn", "4a", 0.1109, 0.1109, 0.1109], ["Si", "4a", 0.4047, 0.4047, 0.4047]], "relaxed_in": "r²SCAN", "starting_structure": "a measured one from the Crystallography Open Database"}, "values": {"sites": {"Mn": {"Vzz_1e21_V_per_m2": 0.08, "asymmetry": 0.0, "Vzz_axis": "along ⟨111⟩ (towards a neighbouring Si)", "isotope": "55Mn", "quadrupole_coupling_size_MHz": 0.608, "highest_NQR_line_MHz": 0.182}, "Si": {"Vzz_1e21_V_per_m2": -3.31, "asymmetry": 0.0}}}, "ground_state": {"method": "r²SCAN", "program": "dft", "energy_above_hull_meV_per_atom": 0, "magnetic_order": "ferromagnetic"}, "notes_on_the_results": {"notes": ["By Löwdin's projections, Mn's d orbitals hold 6.02 electrons, and dxy + dx²−y² − (dxz + dyz)/2 − dz² is 0.00, with z along the axis of Vzz. These counts move charge from anions to cations, so they compare only between sites with like neighbours, and to about 0.03 electron. A positive imbalance makes Vzz more positive, but uneven p orbitals, which aren't counted, often outweigh it.", "At Si, a coarser mesh of k-points may change the gradient by up to a quarter, or by 0.04 × 10²¹ V/m² where it is small."]}, "run_times": {"this_property": ["r²SCAN single point with electric field gradients, 2 runs (8 atoms, spin-polarised): 29 s (2,000 k-points) and 44 s (4,394 k-points) on 16 vCPUs (AMD EPYC).", "r²SCAN single point (8 atoms, 1,024 k-points, spin-polarised): 64 s on 4 vCPUs (Intel Xeon).", "Together these used 24 vCPU-minutes."]}}